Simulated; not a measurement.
{"material": "InBi on 6H-SiC(000-1)", "family": "contacts to silicon carbide", "design": {"semiconductor": "6H-SiC", "face": "(000-1)", "contact": "InBi"}, "name": "InBi on 6H-SiC(000-1)", "semiconductor": "6H-SiC", "semiconductor_face": "(000-1)", "contact": "InBi", "contact_structure": "relaxed from COD 9008957", "contact_space_group": "P4/nmm", "spin": "none, so any magnetic order is left out", "terminating_element": null, "segregated_element": null, "method": "Periodic cells of alternating semiconductor and contact, each with two interfaces and its own orientation of the contact, which takes the strain. The learned potential PET-MAD chose each cell's endings and arrangement. Our DFT code then relaxed all but the semiconductor's middle in r²SCAN (PAW, 480 eV). A barrier joins r²SCAN's Fermi level to the bulk's HSE06 band edges through the electrostatic potential in that middle, with spin–orbit coupling in the valence edge. It is the named face's, and the interface energy is the mean of that face's and the opposite one's. The interface energy is against the bulk semiconductor and the strained contact, whose strain energy is the learned potential's, at the chemical potentials given, which are in the middle of any range that is left free, and against the pure element for any added atoms. That with no reservoir has each cell at the potentials that favour it least, of those that the two crystals allow. A relaxation has settled once its forces are under 0.12 eV/Å and the next step promises under 0.03 eV, or once they are under 0.35 eV/Å and two steps have gained under 0.03 eV.", "check_against_measurements": {"summary": "This method failed its comparison with measurements on such contacts. Against 8 published barriers of cleanly laid or reacted contacts on bare 6H-SiC, it was 0.39 eV off (root mean square), and 0.18 eV too high on average. Seven more, on oxygen-covered 3C-SiC, were 0.71 eV too low. Over all 15, the difference between two contacts was 0.51 eV off, which is worse than the 0.41 eV of predicting none, and had the right sign in only 12 of 23 pairs that differ by 0.2 eV or more. Most compounds, and interface energies, are unchecked. The calculated gaps are 0.11 to 0.14 eV under the measured ones in Hara's thesis (Kyoto University). So these values are this method's, and aren't known to be a real contact's.", "properties": {}}, "notes": ["with one cell, the barrier is that of the arrangement found, and another search could give a different one", "on this polar face the barrier is rough, as the potential's slope in the semiconductor's middle is followed in a straight line to the face", "every interface is clean and at 0 K; the search lets the outer 3 to 4 Å of each crystal mix, which for a reactive metal can take up most or all of the contact, as that may be only 11 Å thick", "the search is short and can miss the lowest arrangement, and the barriers have no image lowering or band bending", "the k-mesh is shifted to leave out the zone's centre, so states at a band's very edge aren't sampled; a negative barrier means that the Fermi level lies in the band, and its size is rough", "VASP supplied the band edges' small steps from the k-mesh to the true extrema, and the spin–orbit shift", "the search could add or remove outer atoms, so the element that meets the contact needn't be the one that usually ends this face"], "electron_barrier_eV": 2.22, "hole_barrier_eV": 0.69, "hse06_band_gap_eV": 2.91, "interface_energy_J_per_m2": 1.84, "interface_energy_with_no_reservoir_J_per_m2": 1.85, "values_are": "means over the cells", "cells_without_a_result": 0, "barrier_standard_error_eV": 0.27, "barrier_standard_error_is": "from the 0.27 eV by which such a contact's cells usually scatter", "chemical_potentials_against_the_elements_eV": {"Si": -0.36, "C": -0.36, "In": -0.03, "Bi": -0.03}, "cells": [{"contact_face": "(100)", "contact_strains_percent": [-0.3, -5.1], "area_angstrom2": 49.2, "formula": "C54Bi14In18Si54", "electron_barrier_eV": 2.22, "hole_barrier_eV": 0.69, "interface_energy_J_per_m2": 1.84, "rough_electron_barrier_at_the_opposite_face_eV": 1.03, "k_mesh": [6, 4, 1], "largest_force_eV_per_angstrom": 0.053, "relaxation_settled": true, "thickest_mixed_layer_angstrom": 0.0, "contact_atoms": 32, "contact_atoms_over_3.6_angstrom_from_the_semiconductors": 20, "structure_from_the_learned_potential": {"lattice_angstrom": [[4.615, 2.664, 0.0], [-4.615, 7.993, 0.0], [-2.097, 0.067, 41.778]], "species": ["Bi", "Bi", "In", "In", "In", "Bi", "Bi", "In", "In", "In", "Si", "Si", "Si", "Si", "Si", "Si", "C", "C", "C", "C", "C", "C", "Si", "Si", "Si", "Si", "Si", "Si", "C", "C", "C", "C", "C", "C", "Si", "Si", "Si", "Si", "Si", "Si", "C", "C", "C", "C", "C", "C", "Si", "Si", "Si", "Si", "Si", "Si", "C", "C", "C", "C", "C", "C", "Si", "Si", "Si", "Si", "Si", "Si", "C", "C", "C", "C", "C", "C", "Si", "Si", "Si", "Si", "Si", "Si", "C", "C", "C", "C", "C", "C", "Si", "Si", "Si", "Si", "Si", "Si", "C", "C", "C", "C", "C", "C", "Si", "Si", "Si", "Si", "Si", "Si", "C", "C", "C", "C", "C", "C", "Si", "Si", "Si", "Si", "Si", "Si", "C", "C", "C", "C", "C", "C", "In", "In", "In", "In", "Bi", "Bi", "In", "In", "Bi", "Bi", "In", "In", "Bi", "Bi", "Bi", "Bi", "In", "In", "In", "In", "Bi", "Bi"], "cartesian_positions_angstrom": [[0.614, 6.228, -16.465], [2.822, 2.29, -16.239], [-3.502, 6.582, -16.019], [-1.035, 2.775, -15.823], [-3.065, 7.144, -13.157], [-0.023, 7.127, -13.101], [1.541, 4.372, -13.064], [0.05, 1.687, -13.094], [-1.524, 9.759, -13.118], [-1.537, 4.422, -13.113], [-3.076, 7.11, -10.42], [-1.534, 4.438, -10.404], [-0.001, 1.78, -10.393], [3.075, 1.783, -10.386], [-0.004, 7.112, -10.365], [1.54, 4.437, -10.35], [-1.541, 6.218, -9.772], [1.537, 6.221, -9.766], [0.003, 8.889, -9.771], [-3.075, 8.883, -9.77], [-0.001, 3.553, -9.754], [3.079, 3.555, -9.754], [-1.539, 6.219, -7.874], [-3.075, 8.883, -7.876], [0.002, 8.886, -7.872], [1.538, 6.219, -7.865], [-0.0, 3.552, -7.864], [3.079, 3.552, -7.863], [-3.076, 5.331, -7.255], [-0.001, 5.331, -7.253], [-1.536, 7.995, -7.257], [3.075, 5.33, -7.251], [1.539, 2.664, -7.251], [-4.612, 7.995, -7.253], [-3.075, 5.331, -5.35], [-1.537, 7.995, -5.352], [-1.538, 2.666, -5.348], [0.001, 5.331, -5.35], [0.002, 0.001, -5.35], [1.54, 2.664, -5.35], [0.001, 8.882, -4.724], [1.54, 0.888, -4.723], [1.539, 6.219, -4.724], [-1.537, 6.218, -4.724], [3.078, 3.553, -4.724], [0.001, 3.554, -4.724], [0.0, 8.882, -2.831], [1.538, 0.888, -2.831], [1.538, 6.217, -2.831], [-1.538, 6.217, -2.831], [3.077, 3.553, -2.831], [0.0, 3.553, -2.831], [-1.538, 9.77, -2.204], [0.0, 1.776, -2.204], [0.0, 7.105, -2.204], [-3.077, 7.105, -2.204], [1.538, 4.441, -2.204], [-1.538, 4.441, -2.204], [-1.538, 9.77, -0.317], [0.0, 1.776, -0.317], [0.0, 7.105, -0.317], [-3.077, 7.105, -0.317], [1.538, 4.441, -0.317], [-1.538, 4.441, -0.317], [-3.077, 5.329, 0.307], [-1.538, 7.993, 0.307], [-1.538, 2.664, 0.307], [0.0, 5.329, 0.307], [0.0, 0.0, 0.307], [1.538, 2.664, 0.307], [-3.077, 5.329, 2.2], [-1.538, 7.993, 2.2], [-1.538, 2.664, 2.2], [0.0, 5.329, 2.2], [0.0, 0.0, 2.2], [1.538, 2.664, 2.2], [-1.538, 9.77, 2.831], [0.0, 1.776, 2.831], [0.0, 7.105, 2.831], [-3.077, 7.105, 2.831], [1.538, 4.441, 2.831], [-1.538, 4.441, 2.831], [-1.538, 9.768, 4.726], [-0.001, 1.774, 4.726], [-0.0, 7.103, 4.727], [-3.076, 7.102, 4.726], [1.538, 4.439, 4.727], [-1.539, 4.439, 4.727], [0.0, 8.879, 5.347], [1.538, 0.886, 5.345], [1.538, 6.215, 5.348], [-1.538, 6.215, 5.35], [3.076, 3.55, 5.35], [-0.001, 3.55, 5.347], [1.538, 0.883, 7.244], [-0.002, 3.55, 7.246], [0.002, 8.877, 7.248], [1.539, 6.215, 7.249], [-1.539, 6.212, 7.253], [3.077, 3.55, 7.251], [-1.539, 7.992, 7.857], [0.003, 5.323, 7.86], [1.537, 7.988, 7.862], [-4.613, 7.989, 7.857], [-1.539, 2.663, 7.86], [1.534, 2.658, 7.858], [-1.525, 7.983, 9.776], [0.003, 5.338, 9.78], [1.548, 2.665, 9.77], [3.064, 5.319, 9.779], [-0.011, 10.644, 9.775], [-3.076, 5.324, 9.788], [-1.537, 6.214, 10.335], [3.076, 3.546, 10.335], [-0.001, 3.548, 10.346], [-3.077, 8.875, 10.345], [1.541, 6.209, 10.372], [-0.002, 8.88, 10.362], [-1.525, 6.212, 12.629], [3.071, 3.541, 12.6], [1.519, 6.28, 12.687], [0.053, 8.812, 12.67], [-0.027, 3.571, 12.685], [-3.065, 8.826, 12.686], [1.36, 5.39, 15.596], [-0.814, 9.374, 15.576], [0.855, 2.344, 16.005], [-1.59, 6.336, 15.894], [0.113, 7.329, 18.189], [2.463, 3.322, 18.31], [-3.859, 7.701, 18.191], [-1.561, 3.723, 18.048], [-1.471, 6.256, 20.605], [0.847, 2.26, 20.771], [-0.823, 9.344, 20.76], [1.466, 5.332, 20.643], [0.145, 7.325, 23.05], [2.404, 3.352, 23.226], [-3.887, 7.744, 23.41], [-1.577, 3.71, 23.202]]}, "structure_relaxed_in_r2scan": {"lattice_angstrom": [[4.615, 2.664, 0.0], [-4.615, 7.993, 0.0], [-2.279, 0.192, 41.979]], "species": ["Bi", "Bi", "In", "In", "In", "Bi", "Bi", "In", "In", "In", "Si", "Si", "Si", "Si", "Si", "Si", "C", "C", "C", "C", "C", "C", "Si", "Si", "Si", "Si", "Si", "Si", "C", "C", "C", "C", "C", "C", "Si", "Si", "Si", "Si", "Si", "Si", "C", "C", "C", "C", "C", "C", "Si", "Si", "Si", "Si", "Si", "Si", "C", "C", "C", "C", "C", "C", "Si", "Si", "Si", "Si", "Si", "Si", "C", "C", "C", "C", "C", "C", "Si", "Si", "Si", "Si", "Si", "Si", "C", "C", "C", "C", "C", "C", "Si", "Si", "Si", "Si", "Si", "Si", "C", "C", "C", "C", "C", "C", "Si", "Si", "Si", "Si", "Si", "Si", "C", "C", "C", "C", "C", "C", "Si", "Si", "Si", "Si", "Si", "Si", "C", "C", "C", "C", "C", "C", "In", "In", "In", "In", "Bi", "Bi", "In", "In", "Bi", "Bi", "In", "In", "Bi", "Bi", "Bi", "Bi", "In", "In", "In", "In", "Bi", "Bi"], "cartesian_positions_angstrom": [[0.821, 6.269, -16.524], [3.015, 2.163, -16.203], [-3.256, 6.594, -16.073], [-0.955, 2.519, -15.98], [-3.092, 7.163, -13.115], [-0.05, 7.177, -13.168], [1.524, 4.388, -13.141], [0.01, 1.742, -13.096], [-1.557, 9.772, -13.066], [-1.57, 4.447, -13.007], [-3.085, 7.109, -10.408], [-1.546, 4.445, -10.376], [-0.016, 1.788, -10.398], [3.066, 1.785, -10.383], [-0.014, 7.115, -10.38], [1.523, 4.442, -10.371], [-1.548, 6.227, -9.762], [1.523, 6.222, -9.767], [-0.009, 8.889, -9.768], [-3.089, 8.885, -9.771], [-0.009, 3.557, -9.752], [3.064, 3.56, -9.764], [-1.544, 6.224, -7.868], [-3.083, 8.885, -7.873], [-0.007, 8.888, -7.87], [1.528, 6.22, -7.867], [-0.006, 3.555, -7.863], [3.069, 3.556, -7.868], [-3.083, 5.333, -7.253], [-0.008, 5.332, -7.246], [-1.544, 7.999, -7.25], [3.068, 5.333, -7.25], [1.533, 2.667, -7.248], [-4.621, 7.998, -7.252], [-3.08, 5.332, -5.352], [-1.542, 7.997, -5.351], [-1.543, 2.667, -5.351], [-0.004, 5.331, -5.349], [-0.003, 0.003, -5.352], [1.535, 2.666, -5.35], [-0.003, 8.884, -4.725], [1.535, 0.889, -4.724], [1.535, 6.22, -4.724], [-1.542, 6.22, -4.724], [3.074, 3.554, -4.724], [-0.004, 3.554, -4.724], [0.0, 8.882, -2.831], [1.538, 0.888, -2.831], [1.538, 6.217, -2.831], [-1.538, 6.217, -2.831], [3.077, 3.553, -2.831], [0.0, 3.553, -2.831], [-1.538, 9.77, -2.204], [0.0, 1.776, -2.204], [0.0, 7.105, -2.204], [-3.077, 7.105, -2.204], [1.538, 4.441, -2.204], [-1.538, 4.441, -2.204], [-1.538, 9.77, -0.317], [0.0, 1.776, -0.317], [0.0, 7.105, -0.317], [-3.077, 7.105, -0.317], [1.538, 4.441, -0.317], [-1.538, 4.441, -0.317], [-3.077, 5.329, 0.307], [-1.538, 7.993, 0.307], [-1.538, 2.664, 0.307], [0.0, 5.329, 0.307], [0.0, 0.0, 0.307], [1.538, 2.664, 0.307], [-3.077, 5.329, 2.2], [-1.538, 7.993, 2.2], [-1.538, 2.664, 2.2], [0.0, 5.329, 2.2], [0.0, 0.0, 2.2], [1.538, 2.664, 2.2], [-1.538, 9.77, 2.831], [0.0, 1.776, 2.831], [0.0, 7.105, 2.831], [-3.077, 7.105, 2.831], [1.538, 4.441, 2.831], [-1.538, 4.441, 2.831], [-1.54, 9.768, 4.723], [-0.003, 1.774, 4.723], [-0.002, 7.103, 4.723], [-3.078, 7.103, 4.723], [1.536, 4.44, 4.723], [-1.54, 4.44, 4.724], [-0.002, 8.879, 5.344], [1.536, 0.887, 5.342], [1.536, 6.215, 5.344], [-1.54, 6.215, 5.346], [3.073, 3.55, 5.345], [-0.002, 3.551, 5.343], [1.535, 0.884, 7.235], [-0.005, 3.551, 7.236], [-0.002, 8.878, 7.238], [1.535, 6.215, 7.238], [-1.543, 6.213, 7.243], [3.074, 3.551, 7.241], [-1.544, 7.993, 7.853], [-0.002, 5.324, 7.855], [1.533, 7.989, 7.854], [-4.615, 7.99, 7.85], [-1.541, 2.665, 7.852], [1.531, 2.659, 7.854], [-1.53, 7.983, 9.761], [-0.003, 5.34, 9.763], [1.541, 2.665, 9.757], [3.059, 5.322, 9.759], [-0.014, 10.643, 9.756], [-3.082, 5.325, 9.766], [-1.544, 6.213, 10.33], [3.073, 3.548, 10.318], [-0.009, 3.55, 10.348], [-3.083, 8.873, 10.346], [1.536, 6.212, 10.359], [-0.006, 8.88, 10.354], [-1.544, 6.211, 12.58], [3.057, 3.54, 12.544], [1.507, 6.268, 12.639], [0.026, 8.825, 12.63], [-0.045, 3.593, 12.665], [-3.066, 8.817, 12.661], [1.427, 5.45, 15.631], [-0.783, 9.333, 15.638], [0.99, 2.44, 16.024], [-1.483, 6.354, 15.862], [0.159, 7.3, 18.232], [2.496, 3.313, 18.422], [-3.832, 7.654, 18.189], [-1.515, 3.675, 18.12], [-1.416, 6.332, 20.643], [0.878, 2.358, 20.886], [-0.811, 9.374, 20.765], [1.531, 5.397, 20.75], [0.14, 7.313, 23.098], [2.405, 3.296, 23.351], [-3.876, 7.687, 23.384], [-1.602, 3.638, 23.435]]}}], "run_times": ["structure search with the learned potential PET-MAD (140 atoms): 581 s on 16 vCPUs (AMD EPYC).", "r²SCAN relaxation in our DFT code (140 atoms): 178 s on 16 vCPUs (Intel Xeon).", "r²SCAN single point in our DFT code (140 atoms): 592 s on 16 vCPUs (Intel Xeon)."]}